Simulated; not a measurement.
{"formula": "Na5FeCl8", "space_group": "Cmmm", "property": "magnetic ground state among collinear orders", "method": {"name": "r²SCAN+U+rVV10 (U = 2.5 eV on Fe)", "program": "dft", "known_error": "On oxides and halides with a U in our tests, it told rightly whether a magnet has a net moment or is an antiferromagnet in 158 of 184, missed measured ordered moments by 0.3 μB on average, and gave an order to 10 of 11 that really have none. Its competing phases and elements may have used any of our builds. Put on one zero, their energies agreed within 0.13 meV per atom in nine of ten, but about one magnetic run in fifty ended in another state."}, "notes": ["The moments are spins alone, and a site's is that within a sphere whose radius is about 0.4 of its atom's shortest bond.", "A label such as Cl2 counts that element's sites, in the structure's order.", "In our tests on five chlorides and bromides, the gap in r²SCAN with a U was up to 1.5 eV too narrow."], "caution": "Some of these results are doubtful; see the notes after them.", "structure": {"cell": {"a": 7.765, "b": 10.97, "c": 7.827}, "sites": [["Na", "2a", 0, 0, 0], ["Na", "8m", 0.25, 0.25, 0.2424], ["Fe", "2d", 0, 0, 0.5], ["Cl", "4i", 0, 0.2488, 0], ["Cl", "4j", 0, 0.2223, 0.5], ["Cl", "8o", 0.2197, 0, 0.2845]], "relaxed_in": "r²SCAN+U+rVV10 (U = 2.5 eV on Fe)", "starting_structure": "a calculated one, made by putting other elements into a structure from the Materials Project or the Crystallography Open Database and relaxing it with the learned potential PET-OMat"}, "values": {"magnetic_order": "antiferromagnetic", "kind_of_order_is_decided_in_this_method": true, "net_moment_μB_per_formula_unit": 0.0, "site_moments_μB": {"Fe": [4.09, -4.09], "Cl2": [0.09, -0.09], "Cl3": [0.1, -0.1]}, "list_of_orders": [{"order": "the ground state's order (spins opposed in half of the Fe–Fe pairs at 6.72 Å and all at 7.83 Å)", "energy_meV_per_magnetic_atom": -0.8}, {"order": "spins opposed in all of the Fe–Fe pairs at 6.72 Å and all at 7.83 Å", "energy_meV_per_magnetic_atom": -0.8}, {"order": "spins opposed in half of the Fe–Fe pairs at 6.72 Å and none at 7.83 Å", "energy_meV_per_magnetic_atom": -0.5}, {"order": "spins opposed in all of the Fe–Fe pairs at 6.72 Å and none at 7.83 Å", "energy_meV_per_magnetic_atom": -0.5}, {"order": "parallel spins", "energy_meV_per_magnetic_atom": 0}]}, "ground_state": {"method": "r²SCAN+U+rVV10", "program": "dft", "energy_above_hull_meV_per_atom": 9}, "notes_on_the_results": {"notes": ["By their coarse meshes of k-points, the list's energies can be several meV off.", "The lowest orders that were compared lie within 1 meV per magnetic atom of each other, so in this method the crystal would order only below about 10 K, if at all, unless other pairs of spins couple more strongly.", "Spins are opposed in half of the Fe–Fe pairs at 6.72 Å and in all at 7.77 Å. The spins form alternating (111) layers, 4.9 Å apart. With its spins parallel, the net moment is 5.00 μB per formula unit, which counts the spin outside the spheres too.", "This is the lowest state found from seven collinear starts. The list's distances and energies, per Fe, are from rougher runs with fewer k-points, on the structure relaxed from parallel spins. With the full k-points, and relaxed only where that promised a gain, this state lies 0.8 meV per Fe below parallel spins. Relaxing this order promised next to no gain, so its structure is the one to which the parallel start relaxed. The list leaves out further states, from −0.3 up."]}}